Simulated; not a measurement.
{"formula": "CaY3Mg8", "space_group": "P3m1", "property": "electric field gradients and quadrupole couplings", "method": {"name": "r²SCAN", "program": "dft", "known_error": "In our tests on 74 crystals, 83 quadrupole couplings of various elements lay typically 10% from the measured ones, and within 25% four times in five, though small ones can be far off."}, "notes": ["The gradients are for atoms at rest. Vzz is the tensor's principal value of largest size. A coupling is the size of eQVzz/h, for the isotope's tabulated quadrupole moment Q (Stone, IAEA, INDC(NDS)-0833, 2021). A site's number counts its element's sites in the structure's order."], "caution": "Some of these results are doubtful; see the notes after them.", "structure": {"cell": {"a": 6.089, "c": 9.92}, "sites": [["Ca", "1a", 0, 0, 0], ["Y", "1a", 0, 0, 0.3769], ["Y", "1b", "1/3", "2/3", 0.5003], ["Y", "1b", "1/3", "2/3", 0.8685], ["Mg", "1c", "2/3", "1/3", 0.4338], ["Mg", "1c", "2/3", "1/3", 0.9351], ["Mg", "3d", 0.4956, 0.5044, 0.1888], ["Mg", "3d", 0.8364, 0.1636, 0.6836]], "relaxed_in": "r²SCAN", "starting_structure": "a calculated one from the Alexandria database"}, "values": {"sites": {"Ca": {"Vzz_1e21_V_per_m2": 0.02}, "Y1": {"Vzz_1e21_V_per_m2": 1.59, "asymmetry": 0.0}, "Y2": {"Vzz_1e21_V_per_m2": null}, "Y3": {"Vzz_1e21_V_per_m2": -0.48, "asymmetry": 0.0}, "Mg1": {"Vzz_1e21_V_per_m2": 0.46, "asymmetry": 0.0, "Vzz_axis": "along c", "isotope": "25Mg", "quadrupole_coupling_size_MHz": 2.2, "highest_NQR_line_MHz": 0.661}, "Mg2": {"Vzz_1e21_V_per_m2": 0.0}, "Mg3": {"Vzz_1e21_V_per_m2": -0.36, "asymmetry": 0.88, "Vzz_axis": "at 85° to its shortest bond (to Mg)", "isotope": "25Mg", "quadrupole_coupling_size_MHz": 1.73, "highest_NQR_line_MHz": 0.466}, "Mg4": {"Vzz_1e21_V_per_m2": 0.69, "asymmetry": 0.5, "Vzz_axis": "at 34° to its shortest bond (to Mg)", "isotope": "25Mg", "quadrupole_coupling_size_MHz": 3.33, "highest_NQR_line_MHz": 0.956}}}, "ground_state": {"method": "r²SCAN", "program": "dft", "energy_above_hull_meV_per_atom": 7, "magnetic_order": "none"}, "notes_on_the_results": {"notes": ["In 10²¹ V/m², Vzz comes out as +0.22 (asymmetry 0.00) at Y2. That isn't given as a value, since it changes much with the k-points.", "At Mg3, a coarser mesh of k-points changes the gradient by 6%.", "At Mg2, Vzz is under 0.005 in size, and is counted as zero.", "At Ca, Y1 and Y3, a coarser mesh of k-points may change the gradient by up to a quarter, or by 0.04 × 10²¹ V/m² where it is small.", "At Ca the asymmetry comes out as 0.00, and 43Ca's coupling and highest NQR line as 0.019 and 0.004 MHz. Only Vzz is given as a value, and it shows only that the gradient is near zero, since in a metal so small a one may be mostly the k-mesh's noise.", "Where the asymmetry is near 1, Vzz's sign and axis say little."]}, "run_times": {"this_property": ["r²SCAN single point with electric field gradients (12 atoms, 756 k-points): 16 s on 16 vCPUs (AMD EPYC).", "r²SCAN single point with electric field gradients (12 atoms, 320 k-points): 25 s on 4 vCPUs (AMD EPYC).", "Together these used 5.9 vCPU-minutes."]}}